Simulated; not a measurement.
{"formula": "Sc4CoGa", "space_group": "C2/c", "property": "Bader charges", "method": {"name": "r²SCAN, with Bader's analysis of the density", "program": "our DFT code", "known_error": "In our tests on over 100 crystals, our DFT code's and VASP's mean charges of an element differed by 0.01 e in the median, and by about 0.3 e at most, in perchlorates, where our DFT code's match a calculation with all the electrons."}, "notes": ["A Bader charge is not an oxidation state: in a salt it's usually smaller, and in an alloy it also counts how the atoms share the space.", "Our own script averages the atoms' charges, and gives any maximum of the density on a bond between two like atoms of a non-metal or metalloid to those atoms.", "Electrons between the atoms, as in an electride, count as an atom's unless the density has a maximum there.", "The remaining notes are on the crystal's structure and ground state.", "r²SCAN puts the magnetic metals Cr, Fe and Co too low in energy beside many of their compounds, so one that has been made can seem unstable, most of all where that element is among its competing phases.", "r²SCAN can give a metal moments that are too large, or that the real one lacks, and can choose the wrong order."], "values": {"mean_charges_e": {"Sc": 1.23, "Co": -2.44, "Ga": -2.48}, "mean_basin_volumes_Å3": {"Sc": 15.0, "Co": 26.2, "Ga": 37.4}}, "structure": {"cell": {"a": 8.123, "b": 12.229, "c": 5.476, "beta": 114.76}, "sites": [["Sc", "8f", 0.1145, 0.1721, 0.0716], ["Sc", "8f", 0.2145, 0.4314, 0.3288], ["Co", "4e", 0, 0.0006, 0.25], ["Ga", "4e", 0, 0.6308, 0.25]], "relaxed_in": "r²SCAN", "starting_structure": "a guess, made by putting other elements into a known structure and scaling its cell"}, "ground_state": {"method": "r²SCAN", "program": "our DFT code", "energy_above_hull_meV_per_atom": 84, "magnetic_order": "ferrimagnetic"}, "run_times": {"this_property": ["Our DFT code, r²SCAN single point with Bader charges (12 atoms, 360 k-points, spin-polarised): 85 s on 16 vCPUs (AMD EPYC)."]}}